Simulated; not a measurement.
{"material": "amorphous SiO₂/largely crystalline HfO₂ with an oxide layer of 75% Be and 25% Sc", "family": "dipole layers between amorphous silica and largely crystalline hafnia", "design": {"dopant": "Sc", "codopant": "Be", "share": 75}, "added_cations_1e14_per_cm2": {"Be": 5.44, "Sc": 1.81}, "method": "Learned potentials made this structure. NEP89 quenched the two films, and PET-MAD relaxed them, and then, with every mass set to 25 u, melted the middle of the stack at 5000 K, held it at 3200 K for 4.5 ps, cooled it to 1400 K in 9 ps and then to 100 K, and relaxed it. r²SCAN at 500 eV (PAW, Γ point, dipole correction) then relaxed it for up to 12 steps, towards 0.12 eV/Å. Atoms tagged 0 stayed where the potentials put them, and those tagged 2 moved as one body. The undoped stacks' and crystalline oxides' values were calculated beforehand in the DFT code, with the same PAW files. A threshold shift is the vacuum step of a blank, which is the same stack with a layer of HfO₂, less this stack's.", "check_against_measurements": "This method missed its check: for six elements, differences between mean shifts were 0.32 V off, where 0.25 was allowed and predicting no change gives 0.44. That supports a large change's direction, and not its size. The other quantities are unchecked. No measured shift was compared for Be. Measured with Sc alone, in other stacks: −0.05 V for a whole film of its oxide, with fixed charge taken out (Adachi et al., ECS Transactions 11(4), 157, 2007).", "limits": "There is no silicon channel, gate metal or fixed charge, and the layer was put at the interface by hand. The potentials have no explicit long-range electrostatics. PET-MAD's energies favour large dipoles more than r²SCAN's do, so it probably exaggerates differences between layers. The slab's free faces can set its gap. The melt's height is fixed by an assumed volume for each oxide, which the added thickness mostly repeats.", "note": "This is one small glass. Its step scatters from glass to glass by 0.6 to 1.2 V, depending on the layer, so only the mean of many is a prediction. A state's shares are as the DFT code divides it among the atoms, and another division would give other shares.", "zero_of_the_shifts": "The blank only adds HfO₂ to HfO₂, which should shift nothing, yet its vacuum step lies 0.26 ± 0.05 V from that of the stack with no layer, for an unknown cause. So the zero of these shifts is unsure by about that much, and those from the blank were mostly more negative than the measured ones.", "threshold_shift_of_all_cells_V": {"mean": 0.051, "standard_error": 0.065, "cells": 128, "mean_from_the_stack_with_no_layer": 0.316}, "r2SCAN": {"vacuum_step_hafnia_less_silica_eV": -1.877, "slab_gap_eV": 4.395, "highest_filled_state_shares": {"Si": 0.02, "O": 0.95, "Hf": 0.03, "Sc": 0.0, "Be": 0.01}, "lowest_empty_state_shares": {"Si": 0.0, "O": 0.38, "Hf": 0.62, "Sc": 0.0, "Be": 0.0}, "threshold_shift_V": 0.251, "largest_force_left_eV_per_angstrom": 0.104, "dopants": {"Be": {"effective_coordination_number": 3.4, "oxygen_bond_angstrom": 1.615, "share_of_its_oxygens_on_Si": 0.27, "share_of_its_oxygens_on_Hf": 0.8}, "Sc": {"effective_coordination_number": 5.48, "oxygen_bond_angstrom": 2.116, "share_of_its_oxygens_on_Si": 0.0, "share_of_its_oxygens_on_Hf": 0.9}}, "Si_O_Si_bridges": 44, "oxygens_on_one_Si": 8, "O_O_bonds": 0}, "structure_from_the_learned_potentials": {"cell_angstrom": [10.5, 10.5, 28.0], "elements": "Si Si O O Si O O Si O Si Si Si O O O O Si Si O O O O Si O O O O O Si O Si O O O O O Si O Si O Si O O O O O O O O O Si O Si Si Si Si O Si O O O O O Si Si O O O O O O Si O O O O O O Hf O O O O O Hf O O Hf O Hf O O Hf O O O Hf Hf O Hf Hf O O Hf O O O O Hf Hf O Hf Hf Hf O O O O Hf O O O O O O O Hf O Hf Hf O O Hf O O O O Hf Hf Hf O Hf O O Sc O O Be O Sc O O O O O O Be Be Be Be Be", "tags": "10011110111001011101001010100101101010011100011111101000111000010011101011221221211222222111112112122221121222212121111222111111212221212121112211111111111111111", "positions_angstrom": [[8.283, 5.723, 13.893], [10.06, 7.42, 6.309], [2.42, 7.739, 7.447], [3.715, 8.022, 9.709], [7.958, 0.634, 14.255], [0.582, 3.446, 9.443], [6.198, 4.925, 10.377], [6.4, 3.985, 6.855], [5.782, 9.814, 10.655], [10.018, 3.048, 13.526], [6.052, 0.404, 11.881], [7.18, 6.887, 6.003], [9.618, 8.591, 7.361], [4.586, 0.903, 12.365], [2.889, 2.609, 8.371], [0.982, 2.953, 14.259], [10.107, 3.784, 10.67], [7.564, 4.678, 9.587], [6.654, 5.325, 5.913], [10.272, 5.33, 11.154], [2.307, 5.9, 5.652], [6.117, 7.909, 5.272], [4.805, 4.972, 11.17], [0.992, 3.598, 6.846], [3.875, 4.225, 10.085], [8.722, 7.001, 5.443], [9.54, 7.871, 10.962], [6.251, 1.048, 8.419], [8.091, 9.01, 7.726], [4.981, 4.263, 12.601], [3.432, 8.661, 8.298], [2.091, 0.418, 13.283], [3.318, 2.37, 14.595], [0.709, 1.144, 8.293], [8.547, 3.586, 10.262], [4.889, 4.062, 7.425], [9.03, 6.379, 11.078], [2.571, 5.163, 8.126], [4.986, 8.916, 5.897], [0.687, 9.562, 9.979], [1.65, 0.187, 9.325], [1.673, 7.438, 11.241], [0.806, 8.001, 5.405], [0.138, 6.085, 7.07], [6.625, 2.439, 6.274], [3.471, 9.06, 12.096], [6.977, 1.336, 10.861], [8.014, 6.115, 12.335], [10.394, 2.863, 11.955], [8.277, 6.121, 9.68], [3.271, 7.715, 11.212], [2.778, 10.134, 8.29], [0.464, 8.539, 11.225], [1.266, 2.675, 8.18], [3.678, 4.028, 8.492], [6.469, 0.862, 6.794], [4.166, 6.428, 11.624], [3.132, 0.17, 12.078], [8.956, 9.936, 14.78], [7.447, 4.266, 8.055], [7.717, 10.283, 6.738], [4.834, 8.659, 7.503], [3.55, 8.438, 5.21], [6.784, 0.198, 9.683], [1.484, 5.181, 6.9], [7.299, 7.582, 7.488], [2.493, 0.708, 10.653], [7.918, 9.645, 9.201], [7.728, 2.896, 17.024], [5.354, 0.035, 5.87], [0.308, 9.147, 12.698], [2.321, 7.546, 5.832], [2.124, 7.956, 14.914], [0.127, 2.988, 17.799], [3.658, 4.436, 22.738], [6.103, 7.93, 22.786], [8.012, 4.484, 19.07], [6.423, 6.178, 20.974], [7.54, 0.93, 21.254], [4.999, 8.689, 17.598], [3.702, 6.175, 20.778], [0.707, 5.888, 15.898], [2.789, 7.903, 19.16], [8.956, 9.678, 20.777], [7.54, 4.429, 21.26], [8.91, 7.931, 22.735], [3.657, 0.931, 22.729], [2.291, 7.927, 21.256], [6.098, 0.926, 22.779], [0.657, 9.448, 14.571], [6.987, 5.209, 14.744], [2.572, 2.792, 17.132], [8.652, 9.606, 18.532], [10.098, 8.217, 18.717], [8.904, 0.932, 22.73], [4.305, 10.216, 15.185], [1.233, 1.21, 17.421], [10.204, 6.178, 22.363], [1.112, 0.705, 15.502], [2.291, 4.43, 21.26], [4.956, 9.676, 22.358], [6.422, 2.68, 20.972], [1.176, 9.679, 20.976], [6.862, 4.654, 16.949], [5.946, 6.434, 17.629], [6.102, 4.425, 22.79], [9.946, 0.587, 18.036], [8.95, 2.684, 20.778], [4.954, 6.177, 22.366], [2.288, 0.93, 21.258], [3.701, 2.686, 20.779], [9.081, 6.353, 18.728], [7.543, 7.928, 21.26], [3.879, 2.783, 18.658], [1.172, 6.178, 20.969], [7.678, 0.864, 19.163], [10.27, 8.299, 16.098], [7.515, 7.893, 19.154], [8.799, 2.506, 18.556], [8.908, 4.436, 22.736], [3.704, 9.676, 20.773], [1.171, 2.679, 20.968], [2.485, 0.99, 19.136], [2.26, 9.6, 17.276], [5.254, 3.769, 15.853], [6.769, 1.178, 15.203], [4.892, 5.109, 14.371], [8.881, 7.046, 14.617], [10.203, 9.678, 22.365], [4.137, 6.097, 18.608], [0.853, 7.926, 22.786], [0.847, 0.93, 22.787], [4.953, 2.679, 22.365], [5.207, 4.239, 18.465], [0.851, 4.426, 22.786], [2.704, 4.524, 19.072], [3.66, 7.929, 22.728], [3.681, 9.76, 18.638], [10.202, 2.679, 22.363], [3.968, 8.394, 15.72], [4.674, 1.133, 17.692], [4.896, 1.558, 15.667], [6.427, 9.677, 20.966], [8.95, 6.18, 20.777], [1.212, 7.68, 17.572], [8.997, 1.844, 13.896], [8.634, 5.86, 16.856], [8.688, 8.606, 15.634], [7.09, 10.479, 13.029], [1.357, 4.54, 17.355], [4.908, 7.071, 14.692], [3.023, 6.466, 16.997], [0.458, 5.884, 18.461], [2.816, 5.085, 14.548], [9.36, 4.486, 13.89], [7.703, 8.786, 16.884], [1.985, 6.307, 15.138], [2.392, 3.613, 14.438], [1.96, 1.529, 14.36], [9.788, 6.582, 15.835], [6.53, 7.934, 17.684]]}, "structure_after_r2SCAN": {"cell_angstrom": [10.5, 10.5, 28.0], "elements": "Si Si O O Si O O Si O Si Si Si O O O O Si Si O O O O Si O O O O O Si O Si O O O O O Si O Si O Si O O O O O O O O O Si O Si Si Si Si O Si O O O O O Si Si O O O O O O Si O O O O O O Hf O O O O O Hf O O Hf O Hf O O Hf O O O Hf Hf O Hf Hf O O Hf O O O O Hf Hf O Hf Hf Hf O O O O Hf O O O O O O O Hf O Hf Hf O O Hf O O O O Hf Hf Hf O Hf O O Sc O O Be O Sc O O O O O O Be Be Be Be Be", "tags": "10011110111001011101001010100101101010011100011111101000111000010011101011221221211222222111112112122221121222212121111222111111212221212121112211111111111111111", "positions_angstrom": [[8.475, 5.824, 13.941], [10.06, 7.42, 6.309], [2.42, 7.739, 7.447], [3.74, 8.035, 9.707], [8.12, 0.751, 14.3], [0.612, 3.457, 9.446], [6.242, 4.99, 10.372], [6.4, 3.985, 6.855], [5.895, 9.825, 10.722], [10.184, 3.142, 13.546], [6.169, 0.463, 11.902], [7.18, 6.887, 6.003], [9.618, 8.591, 7.361], [4.685, 0.953, 12.348], [2.889, 2.609, 8.371], [1.173, 3.049, 14.227], [10.153, 3.831, 10.67], [7.603, 4.733, 9.576], [6.654, 5.325, 5.913], [10.337, 5.38, 11.125], [2.307, 5.9, 5.652], [6.117, 7.909, 5.272], [4.853, 5.001, 11.17], [0.992, 3.598, 6.846], [3.92, 4.241, 10.085], [8.722, 7.001, 5.443], [9.598, 7.916, 11.048], [6.251, 1.048, 8.419], [8.091, 9.01, 7.726], [5.078, 4.327, 12.622], [3.432, 8.661, 8.298], [2.242, 0.48, 13.329], [3.492, 2.459, 14.654], [0.709, 1.144, 8.293], [8.589, 3.652, 10.27], [4.889, 4.062, 7.425], [9.086, 6.42, 11.091], [2.571, 5.163, 8.126], [4.986, 8.916, 5.897], [0.726, 9.589, 10.013], [1.675, 0.207, 9.335], [1.726, 7.471, 11.28], [0.806, 8.001, 5.405], [0.138, 6.085, 7.07], [6.625, 2.439, 6.274], [3.546, 9.104, 12.084], [7.057, 1.371, 10.833], [8.119, 6.147, 12.384], [10.461, 2.929, 11.962], [8.326, 6.175, 9.69], [3.32, 7.748, 11.218], [2.778, 10.134, 8.29], [0.527, 8.583, 11.274], [1.266, 2.675, 8.18], [3.678, 4.028, 8.492], [6.469, 0.862, 6.794], [4.212, 6.456, 11.627], [3.229, 0.217, 12.072], [9.126, 10.055, 14.811], [7.447, 4.266, 8.055], [7.717, 10.283, 6.738], [4.834, 8.659, 7.503], [3.55, 8.438, 5.21], [6.826, 0.213, 9.683], [1.484, 5.181, 6.9], [7.299, 7.582, 7.488], [2.544, 0.732, 10.658], [7.953, 9.659, 9.195], [7.942, 3.118, 17.111], [5.354, 0.035, 5.87], [0.446, 9.22, 12.742], [2.321, 7.546, 5.832], [2.313, 8.09, 14.979], [0.346, 3.192, 17.865], [3.906, 4.678, 22.827], [6.352, 8.172, 22.874], [8.246, 4.702, 19.174], [6.671, 6.42, 21.062], [7.788, 1.172, 21.342], [5.213, 8.876, 17.71], [3.951, 6.417, 20.866], [0.902, 6.023, 15.944], [3.0, 8.124, 19.256], [9.205, 9.92, 20.866], [7.789, 4.671, 21.348], [9.159, 8.172, 22.823], [3.905, 1.173, 22.818], [2.54, 8.169, 21.344], [6.347, 1.168, 22.867], [0.84, 9.578, 14.596], [7.168, 5.346, 14.803], [2.777, 3.003, 17.192], [8.872, 9.838, 18.612], [10.311, 8.444, 18.807], [9.153, 1.174, 22.819], [4.508, 10.32, 15.291], [1.448, 1.403, 17.467], [10.453, 6.42, 22.451], [1.3, 0.834, 15.563], [2.54, 4.671, 21.348], [5.205, 9.918, 22.446], [6.67, 2.922, 21.06], [1.425, 9.921, 21.064], [7.041, 4.848, 16.982], [6.185, 6.637, 17.729], [6.35, 4.667, 22.878], [10.166, 0.796, 18.095], [9.199, 2.925, 20.866], [5.202, 6.418, 22.454], [2.537, 1.172, 21.347], [3.95, 2.928, 20.868], [9.275, 6.566, 18.799], [7.792, 8.17, 21.348], [4.076, 2.998, 18.725], [1.421, 6.419, 21.057], [7.916, 1.1, 19.252], [10.458, 8.442, 16.162], [7.73, 8.125, 19.246], [9.027, 2.741, 18.636], [9.157, 4.678, 22.824], [3.953, 9.918, 20.862], [1.42, 2.92, 21.057], [2.694, 1.22, 19.213], [2.464, 9.801, 17.365], [5.446, 3.895, 15.889], [6.964, 1.31, 15.279], [5.068, 5.203, 14.392], [9.103, 7.141, 14.64], [10.452, 9.919, 22.453], [4.358, 6.322, 18.699], [1.102, 8.168, 22.874], [1.096, 1.172, 22.876], [5.202, 2.92, 22.453], [5.403, 4.443, 18.491], [1.1, 4.668, 22.874], [2.929, 4.752, 19.153], [3.909, 8.171, 22.816], [3.889, 9.976, 18.713], [10.451, 2.921, 22.451], [4.17, 8.486, 15.815], [4.87, 1.333, 17.764], [5.083, 1.679, 15.73], [6.676, 9.919, 21.054], [9.199, 6.422, 20.866], [1.407, 7.908, 17.671], [9.171, 1.948, 13.954], [8.845, 6.046, 16.927], [8.901, 8.78, 15.733], [7.216, 10.63, 13.077], [1.569, 4.749, 17.435], [5.079, 7.162, 14.76], [3.247, 6.704, 17.095], [0.658, 6.114, 18.528], [2.997, 5.189, 14.643], [9.537, 4.576, 13.943], [7.92, 8.975, 16.972], [2.154, 6.44, 15.162], [2.574, 3.711, 14.474], [2.143, 1.621, 14.388], [9.986, 6.725, 15.89], [6.747, 8.145, 17.788]]}, "run_times": ["melt and quench of 2 cells with the learned potential PET-MAD, 64 runs (161 atoms): 1,920 to 4,810 s each on 4 vCPUs (AMD EPYC, Intel Xeon).", "r²SCAN relaxation, 128 runs (161 atoms): 111 to 1,269 s each on 16 vCPUs (AMD EPYC, Intel Xeon).", "HSE06 single point, 4 runs (161 atoms): 605 to 812 s each on 16 vCPUs (AMD EPYC, Intel Xeon)."]}